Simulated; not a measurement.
{"property": "adsorption energy", "adsorbate": "WF6", "adsorbate_name": "tungsten hexafluoride", "adsorbate_formula": "F6W", "surface": "TiN(111), with a full layer of NH in the places of the next N", "series": ["Adsorption of compounds of W on TiN(111), with a full layer of NH in the places of the next N, changing the ligands", "Adsorption of the compounds MF6 on TiN(111), with a full layer of NH in the places of the next N, changing the central atom M", "Adsorption of WF6 on NHx-ended nitrides, changing the nitride", "Adsorption of WF6 on TiN(111), changing how the surface is ended"], "definition": "The energy of the slab with one adsorbate, less those of the relaxed clean slab and the free adsorbate, so that a negative one means binding. It has no zero-point, thermal or spin–orbit term.", "method": "Plane-wave PAW DFT, with a dipole correction and Gaussian smearing of 0.2 eV, extrapolated to none. r²SCAN+rVV10 relaxed the slabs at a cutoff of 570 eV with a shifted 2×2 mesh, and their energies are single points with a shifted 3×3 mesh. rev-vdW-DF2 and vdW-DF2 each relaxed the lowest structure and its references again, with no search of its own (so a looser form may be lower in it) and with the slab scaled to its own lattice, at 510 eV (570 for vdW-DF2). The free adsorbate is in a box, at Γ with 0.01 eV of smearing. The DFT code's cutoffs are the middle of a smooth edge, and its single points have its search for lower electronic states. Its runs with the adsorbate are spin-polarised, with a free moment.", "slab": "The slab was cut from the bulk crystal, with 7 atomic layers, of which 4 are Ti. The lowest 3 are held at the bulk's places. A held layer of O covers its back. Its cell has 48 Ti, 48 N, 12 H and 12 O, and one adsorbate on one side, which is 1.08 per nm².", "search": "The learned potential PET-MAD with D3 and another learned potential proposed poses from 240 starts and 48 further moves. DFT took a few steps in 10 trials, and went on to relax 4. The search was for the whole molecule, and didn't look for its reactions, whose products may lie much lower. Starts were put in contact, so a barrier may lie between the gas and a structure here.", "known_errors": "This sort of face wasn't checked against measurements. On others r²SCAN+rVV10 mostly bound small adsorbates too strongly, with mean errors of 23% for atoms, radicals and CO on bare metals, 31% for other molecules there and 41% on bare conducting compounds. Against the RPA on its own structures, on Cu, Ru, Mo and TiN, r²SCAN+rVV10 bound molecules more strongly by 0.42 eV on average (44%, in 38 cases), and atoms and radicals by 0.45 eV (12%, in 17). rev-vdW-DF2 did so by 21% and 13%. In 70 random cases, two searches that were at least as thorough as this one differed by over 0.05 eV in five (by up to 1.2 eV, or about 50%), and in a sixth only one of them found a minimum with the molecule whole. So a lower structure is missed in a few per cent or more. In 25 cases, 1.3 to 2 times the area moved the energy by 0.02 eV on average (1%), and 0.19 at most. On ten metallic faces two more held layers moved CO's and O's energies by 0.06 eV on average (2%), and by 0.13 at most.", "notes": ["The full, ordered layer is an idealised ending."], "adsorption_energy_eV": {"r²SCAN+rVV10": -1.23, "rev-vdW-DF2": -1.0, "vdW-DF2": -1.22}, "log10_of_the_desorption_rate_per_s": {"about": "Only an estimate, which takes the binding energy for the barrier. Its prefactor of 1e16 per second is assumed, and could be off by two or three powers of ten. Each 0.1 eV of error in the energy is about another, and r²SCAN+rVV10 mostly binds too strongly, so the true rate is probably higher, and may lie outside the range. A reaction may come first.", "150 °C": {"r²SCAN+rVV10": 1, "range_over_the_functionals": [1, 4]}, "300 °C": {"r²SCAN+rVV10": 5, "range_over_the_functionals": [5, 7]}}, "in_r²SCAN+rVV10": {"geometry": {"about": "A bond here is a distance within 0.4 Å of the sum of two covalent radii, or 0.3 Å with H.", "binding": "No atom of it is within bonding distance of the surface, and it has no ordinary hydrogen bond.", "pair_that_comes_nearest_to_a_bond_ang": {"adsorbate W to surface H": 3.22}, "height_of_its_lowest_F_over_the_outermost_N_ang": 2.65, "its_most_changed_bonds_free_and_adsorbed_ang": {"W–F": [[1.838, 1.905], [1.838, 1.904], [1.838, 1.903], [1.838, 1.857]]}, "largest_move_in_the_slab_but_for_H_ang": {"Ti": 0.02}, "shortest_distance_to_its_periodic_images_ang": 7.53}, "parts_of_the_energy_eV": {"straining_the_slab": 0.06, "straining_the_adsorbate": 0.3, "joining_the_two_in_those_shapes": -1.59}, "rVV10's_term_within_the_whole_eV": -0.25, "bader_charges_e": {"net_on_the_adsorbate's_atoms": -0.67}, "dipole_of_the_free_adsorbate_debye": 0.0, "work_function_clean_and_covered_eV": [2.49, 5.02], "moments_muB": {"free_adsorbate": 0.0, "clean_slab": 0.0, "slab_with_the_adsorbate": 0.69, "of_which_on_the_adsorbate_by_hirshfeld": 0.69}, "other_relaxed_structures": [{"binding": "No atom of it is within bonding distance of the surface, and it has no ordinary hydrogen bond.", "spin": "Unlike the main structure, this one was calculated without spin, and wasn't tested for a magnetic state."}, {"binding": "No atom of it is within bonding distance of the surface. It accepts 1 hydrogen bond.", "spin": "Unlike the main structure, this one was calculated without spin, and wasn't tested for a magnetic state."}], "structure": {"about": "In Å, from the slab's nearest atom, with z along the outward normal.", "cell_ang": [[10.347, 0.0, 0.0], [-5.174, 8.961, 0.0], [0.0, 0.0, 31.0]], "adsorbate": ["W -1.66 0.01 2.76", "F -0.89 1.35 1.65", "F -2.45 -1.35 3.74", "F -0.89 -1.32 1.65", "F -3.21 0.01 1.64", "F -0.09 0.01 3.75", "F -2.45 1.38 3.74"], "nearest_atoms_of_the_slab": ["H 0.00 0.00 0.00", "H -2.50 1.44 0.00", "H -2.50 -1.44 0.00", "H 0.00 2.90 0.01", "H -5.01 0.00 0.01", "H 0.00 -2.89 0.01", "N 0.06 0.01 -1.01", "N -2.52 1.50 -1.01", "N -2.52 -1.48 -1.01", "N 0.06 2.99 -1.00", "N -5.11 0.01 -1.00", "N 0.06 -2.97 -1.00", "H 2.62 -1.49 0.02", "H -5.10 2.97 0.02", "H -2.52 4.46 0.02", "H 2.62 1.49 0.02", "H -5.10 -2.97 0.02", "H -2.52 -4.46 0.02"]}}, "as_the_other_functionals_relaxed_it": {"rev-vdW-DF2": {"lattice_longer_by_percent": 0.1, "distance_from_its_W_to_H_ang": 3.35}, "vdW-DF2": {"lattice_longer_by_percent": 2.5, "distance_from_its_W_to_H_ang": 3.38}}, "orbital_levels_from_the_vacuum_eV": {"about": "An empty level within 1.2 eV of the vacuum is left out.", "r²SCAN+rVV10": {"free_adsorbate": {"highest_filled": -11.17, "lowest_empty": -5.23}}}, "runs_below": "They are those on the slab with its adsorbate, and any that ran out of memory. The references' had like inputs, and are left out with their warnings. The first steps were stopped after six on purpose, which the DFT code can call a failure.", "run_times": ["relaxations with a learned potential, and not DFT (127 atoms): 33 s on one shared H100.", "search for poses with the learned potential PET-MAD-S 1.6.0 and D3 (127 atoms): 1,413 s on 16 vCPUs (AMD EPYC).", "r²SCAN+rVV10 first steps from several poses in the DFT code, 3 runs (127 atoms): 553 to 939 s each on 8 vCPUs (AMD EPYC).", "r²SCAN+rVV10 relaxation, 5 runs (127 atoms): 151 to 1,268 s each on 8 vCPUs (AMD EPYC).", "r²SCAN+rVV10 single point (127 atoms): 3,332 s on 16 vCPUs (AMD EPYC).", "run in the DFT code that needed more memory: 1,418 s on 16 vCPUs (AMD EPYC).", "r²SCAN+rVV10 single point (127 atoms): 750 s on 32 vCPUs (AMD EPYC).", "r²SCAN+rVV10 single point, 2 runs (127 atoms): 681 to 818 s each on 8 vCPUs (AMD EPYC).", "run in the DFT code that needed more memory, 2 runs: 312 to 398 s each on 8 vCPUs (AMD EPYC).", "rev-vdW-DF2 relaxation (127 atoms): 540 s on 8 vCPUs (AMD EPYC).", "rev-vdW-DF2 single point (127 atoms): 443 s on 16 vCPUs (AMD EPYC).", "vdW-DF2 relaxation (127 atoms): 405 s on 16 vCPUs (AMD EPYC).", "vdW-DF2 single point (127 atoms): 630 s on 16 vCPUs (AMD EPYC)."]}